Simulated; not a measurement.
{"formula": "Zr4BiAs2P", "space_group": "P-6m2", "property": "optical response and colour of a metal", "method": {"name": "r²SCAN", "program": "dft", "known_error": "In our tests on 21 metals, its reflectance near 633 nm missed the measured one by 4 percentage points in the median, but by 19 to 28 in copper, TiN and AuAl₂, and in an earlier test by 38 in VN."}, "notes": ["The spectrum is that of independent particles, without local fields or spin–orbit coupling. The free electrons' damping isn't calculated, but taken as 0.1 eV. The transitions between bands are smeared by 0.1 eV, and their lifetimes, which would smooth peaks and dips, are left out.", "A reflectance is a flat surface's at normal incidence, and the colour is that of its mirror reflection in daylight. They and ε are means over polarisations. The film is free-standing and has that mean ε, and the sunlight is AM1.5G. The sphere is far smaller than the wavelength, and a value for a range is a mean over photon energy.", "The lowest plasmon is taken as the first energy at which ε₁ rises through zero with an ε₂ under 2, or under 5 if that zero is sharp. The strongest peak of energy loss can lie far higher. Over 8 eV ε₁ often grazes zero, so the plasmon can be many eV wide, and another zero could have counted. Its energy hasn't been tested against measurement."], "structure": {"cell": {"a": 3.855, "c": 13.286}, "sites": [["Zr", "2g", 0, 0, 0.377], ["Zr", "2h", "1/3", "2/3", 0.1537], ["Bi", "1a", 0, 0, 0], ["As", "2i", "2/3", "1/3", 0.2633], ["P", "1d", "1/3", "2/3", 0.5]], "relaxed_in": "r²SCAN", "starting_structure": "a calculated one from the Open Quantum Materials Database"}, "values": {"unscreened_plasma_energy_of_free_electrons_eV": 2.51, "least_unscreened_plasma_energy_over_polarisations_eV": 1.91, "polarisation_of_plasmon_and_onset": "across c", "lowest_plasmon_eV": 17.9, "interband_onset_eV": null, "reflectance_percent": {"450 nm": 45, "550 nm": 51, "633 nm": 55, "650 nm": 56}, "permittivity_at_633_nm": {"ε1": -2.1, "ε2": 19}, "interband_ε2": {"0.5 eV": 56, "0.75 eV": 46, "1 eV": 38, "1.25 eV": 31, "1.5 eV": 26, "2 eV": 18, "3 eV": 11, "5 eV": 9.9}, "plasmonic_quality_−ε1/ε2_at_633_nm": 0.11, "colour_CIELAB": {"L*": 77, "a*": 1, "b*": 7, "C*": 7}, "sunlight_absorbed_by_an_opaque_piece_percent": 45, "daylight_through_a_10_nm_film_percent": 28, "width_of_hyperbolic_range_eV": 0.0, "absorption_of_a_small_sphere_in_water_um2_per_um3": {"400 to 700 nm": 17, "700 to 1350 nm": 5.0}, "mean_interband_ε2_from_800_to_2500_nm": 38}, "ground_state": {"method": "r²SCAN", "program": "dft", "energy_above_hull_meV_per_atom": 73, "magnetic_order": "none"}, "notes_on_the_results": {"notes": ["The free electrons' plasma energy is 2.51 eV (2.8 across c and 1.9 along c). The plasmon is given for light polarised across c, where the crystal conducts best. That polarisation's ε₁ first rises through zero at 0.59 eV, but with an ε₂ of 49 that is too damped to count as a plasmon. The lowest zero that is sharp, or has little loss, is the plasmon at 17.90 eV.", "For light polarised across c, the ε₂ of the transitions between bands is already over 1 at 0.3 eV, the lowest energy that is looked at, so no onset is given. A clear window, in which it stays under 1 just above the plasmon, is looked for only where the plasmon lies under 5 eV.", "At 633 nm, by axis, ε is 1.1 + 18i across c and −8.5 + 22i along c. Depending on the polarisation, it reflects 51% across c and 63% along c, a contrast of 13 points by the unrounded values.", "The absorption of a small sphere of it in water has no strong, clear peak between 0.5 and 5 eV, but rises to 47 μm² per μm³ by 5 eV. The sphere's plasmon needs ε₁ near −3.5 and a small ε₂.", "From 1.64 eV to 2.89 eV, ε₁ is negative for one polarisation and positive for another, and that is the widest of several such stretches. But to count as hyperbolic it has to be larger in size than ε₂ in both, and no such range is 0.05 eV wide. Within that stretch it comes nearest at 2.56 eV, where ε is 3.6 + 13i across c and −3.4 + 12i along c."]}, "run_times": {"this_property": ["r²SCAN single point with independent-particle optics (8 atoms, 484 k-points, 119 bands, k·p interpolation between the k-points): 45 s on 4 vCPUs (AMD EPYC)."]}}